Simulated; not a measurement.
{"formula": "Ba2FeSbSe5", "space_group": "Pnma", "property": "Mössbauer parameters", "of": {"nucleus": "121Sb"}, "method": {"name": "r²SCAN+rVV10", "program": "dft", "known_error": "In our tests its isomer shifts missed 16 measured ones by 0.5 mm/s on average, and its quadrupole couplings missed 83 measured ones of various elements, three of them Sb's, by 10% in the median."}, "notes": ["The parameters are for atoms at rest. Velocities are for the γ ray of 37.13 keV. The coupling is eQVzz, for the ground level's tabulated quadrupole moment Q of −543 mb (Stone, IAEA, INDC(NDS)-0833, 2021).", "The hyperfine field rests on the calculated magnetic order, leaves out its orbital and dipolar parts, and isn't given as a value. At Sb in Pd₂MnSb it was 15% too large (Phys. Rev. C 13, OSTI 7362589).", "The isomer shift is against InSb, from the density at the nucleus by a straight line that is fitted to the measured shifts of 16 sites. In our tests that line put InSb itself at +0.47 mm/s, and not at zero. How well it ranks similar crystals hasn't been tested.", "Spin–orbit coupling is left out, which can move the gradients at and beside Sb. In our tests it moved some heavy elements' by next to nothing, and Bi's in Bi₂Se₃ by over half.", "The gradients are those of the magnetic state, whose order, uneven filling of the orbitals or slight distortion can give a site a gradient or an asymmetry that the structure's symmetry forbids.", "A range runs over a site's atoms, which the magnetic state makes differ.", "The remaining notes are on the crystal's structure and ground state.", "Without a U, the gap in r²SCAN+rVV10 of a compound with moments on an open d shell can be several times too narrow.", "r²SCAN+rVV10 can choose the wrong magnetic order, or give one to a crystal that really has none."], "structure": {"cell": {"a": 12.644, "b": 9.13, "c": 9.201}, "sites": [["Ba", "8d", 0.1754, 0.0078, 0.121], ["Fe", "4c", 0.4023, 0.25, 0.3317], ["Sb", "4c", 0.4726, 0.25, 0.9853], ["Se", "4c", 0.0066, 0.25, 0.9598], ["Se", "4c", 0.2208, 0.25, 0.3895], ["Se", "4c", 0.2828, 0.25, 0.8808], ["Se", "8d", 0.0582, 0.5404, 0.6828]], "relaxed_in": "r²SCAN+rVV10", "starting_structure": "a calculated one from the Materials Cloud three-dimensional crystals database, as copied in the data set Massive Atomic Diversity"}, "values": {"sites": {"Sb": {"isomer_shift_mm_per_s": {"from": -5.4, "to": -5.36}, "quadrupole_coupling_mm_per_s": 7.69, "Vzz_1e21_V_per_m2": -17.5, "asymmetry": 0.3, "Vzz_axis": "at 32° to its shortest bond (to Se)", "contact_hyperfine_field_T": null}}}, "ground_state": {"method": "r²SCAN+rVV10", "program": "dft", "energy_above_hull_meV_per_atom": 0, "magnetic_order": "antiferromagnetic"}, "notes_on_the_results": {"notes": ["At Sb the calculation gives a contact hyperfine field of size 18.2 to 40.7 T.", "By Löwdin's projections, Sb's valence shell holds 1.84 s and 2.50 p electrons, of which the p orbital along the axis of Vzz holds 0.93 electrons, and the two across it 0.78 each on average. These counts move charge from anions to cations, so they compare only between sites with like neighbours, and to about 0.03 electron. In our tests an imbalance of under 0.2 electron followed the gradient poorly. In a few test crystals an s electron was worth about −19 mm/s of shift, and a p electron +1."]}, "run_times": {"this_property": ["r²SCAN+rVV10 single point with electric field gradients (72 atoms, 16 k-points, spin-polarised): 13 min on 16 vCPUs (AMD EPYC).", "r²SCAN+rVV10 single point (72 atoms, 16 k-points, spin-polarised): 27 min on 16 vCPUs (AMD EPYC).", "Together these used 11 vCPU-hours."]}}